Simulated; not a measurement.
{"title": "HCl replacing OH on (*O)₃Zr(OH), on α-cristobalite SiO₂(101) with 4.9 single silanols per nm²", "sort": "exchange of an end group", "process": "chemical etching, by neutral molecules or atoms in a vacuum, with no ions, light or solvent", "equation": "(*O)₃Zr(OH) + HCl(g) → (*O)₃ZrCl + H₂O(g)", "notation": "A star marks an atom that is bound to the rest of the solid, a dot a dangling bond, and (g) one molecule or atom in the gas.", "surface": "α-cristobalite SiO₂(101) with 4.9 single silanols per nm². Zr took the place of the reacting Si atom.", "molecules": ["HCl, hydrogen chloride"], "series": [{"series": "A molecule breaks one of a surface atom's bonds (the proton's relay: none; the surface: α-cristobalite SiO₂(101) with 4.9 single silanols per nm²; the site: 1; the bond: to OH; the atom's end groups: (OH); the atom's bonds to the solid: 3; the reacting element: Zr)", "what_changes": "the etchant", "here": "HCl"}, {"series": "A molecule breaks one of a surface atom's bonds (the etchant: HCl; the proton's relay: none; the surface: α-cristobalite SiO₂(101) with 4.9 single silanols per nm²; the site: 1; the bond: to OH; the atom's end groups: (OH); the atom's bonds to the solid: 3)", "what_changes": "the reacting element", "here": "Zr"}], "method": {"slab": "The slab was cut from the bulk crystal, with two sheets of tetrahedra. Its lowest layers are held at the bulk's places, and their cut bonds are capped with H. Its top was annealed with the learned potential PET-MAD-S 1.6, and r²SCAN+rVV10 then chose among several forms. For this record DFT relaxed all but the 40 held atoms of the slab's 112 (ZrSi₃₁H₁₆O₆₄), in a periodic cell of 12.86 by 12.86 Å at 99° (1.63 nm²) that is 25 Å high. The cell's sides and the held atoms' places were set beforehand, with our DFT code, another plane-wave PAW code.", "dft": "Plane-wave PAW DFT in VASP 6.6.1, with a cutoff of 500 eV, the Γ point alone, Gaussian smearing of 0.01 eV and a dipole correction. Each gas is one molecule in a box, at the same cutoff. The PAW datasets are VASP's Cl_h, H_GW, O_GW_new, Si and Zr_sv_GW, whose projectors are applied in real space on slabs. Structures were converged on r²SCAN+rVV10's own forces, to 0.03 eV/Å unless a doubt says otherwise, by our optimiser, in which a learned potential only chooses the next point. Each energy is then a single point from a fresh start, with its total moment held at a whole number. Where a closed shell on a slab had orbitals that polarise easily, or a narrow gap, a start with opposed moments was tried too, and a triplet if that won, if the gap was narrow or, in r²SCAN+rVV10, if one atom had filled and empty levels close together. A molecule with a small gap was tried at other total moments. Other methods began from r²SCAN+rVV10's moments, and on a slab kept an open shell's total. The lowest state is given, and that search can miss a lower one. The values in HSE06-D3(BJ), rev-vdW-DF2 and RPBE are such single points on r²SCAN+rVV10's structures, and not those methods' own minima or saddles. RPBE has no dispersion term, so can put a state that dispersion binds, as it does a large adsorbed molecule, far too high. Short launches in RPBE start each run, seed its spins, and print the charges of r²SCAN+rVV10's orbitals, which they then hold still. Their energies and forces, of which VASP can warn, aren't used. HSE06's exact exchange is on VASP's coarser grid (PRECFOCK = Fast), which by an estimate puts about 1% of such cases off by 0.02 to 0.05 eV, or over 10% of a small value.", "search": "Paths were searched with the potential PET-MAD (PET-MAD-S 1.6, learned from r²SCAN without spin), with D3(BJ) added. From 1 choice of reacting atoms it relaxed 151 poses with the bonds half made, tried to climb from 1 of them to saddles, and drove the bonds from 16 other starts, and found 16 paths, repeats included. 2 of the lowest paths were then tried in DFT. The record gives one that runs downhill from the gas if there is one, and otherwise the lowest, preferring those without side reactions. Each saddle has a negative curvature in DFT, and was followed down on both sides. A lower path, or another reaction altogether, may exist. Any barrier between the gas and the path's start wasn't searched for in DFT. Beside those counts, a second search from 21 new starts, with another learned potential, offered DFT two further paths. The path that is given came from it. The lowest product was also sought by a second search, from new starts. Adsorbed forms were then sought again, by 113 relaxations on PET-MAD, this time also keeping those in which a proton passes to a base. DFT relaxed 1 of the new forms, which gave the adsorbed complex.", "clusters": "A value “on a cluster” is the slab's in HSE06-D3(BJ), plus the named method's less HSE06-D3(BJ)'s on H5ClO4Zr, which is cut from each structure around the reacting atoms, with H on its 3 cut bonds. A gas is its own cluster. Those runs are PySCF's, all-electron and scalar-relativistic (X2C), with density fitting and no counterpoise correction. The functionals are in x2c-TZVPPall with added diffuse functions, and the VV10 and rVV10 terms are evaluated on densities that were converged without them. CCSD(T) is on restricted Hartree–Fock orbitals in x2c-TZVPPall, with a frozen core, and without the empty natural orbitals that MP2 and HSE06 hardly fill. MP2 adds those orbitals and the step to x2c-QZVPPall with diffuse functions, without extrapolating. Whatever the cluster leaves out, such as most of a molecule's binding by dispersion, stays the hybrid's. As a test of the cut, the change from r²SCAN+rVV10 to HSE06-D3(BJ) in the reaction energy differs by 0.05 eV between cluster and slab, or 14% of that value. In six steps of deposition, ωB97M-V's values on a cluster lay a mean 0.07 eV (6%) from its values on the whole slab in our DFT code, mostly binding more, and 0.19 eV (25%) for one adsorption.", "zero_point_terms": "They are harmonic, from the vibrations of 8 atoms at and around the reacting bonds, with all the others held. DFT's are from central differences of 0.03 Å, which soften the turning of an X–H, so that a free H₂'s or HF's reads up to about 200i cm⁻¹. "}, "known_errors": ["Where 17 saddles from the same search were set against experiments, mostly for small molecules on silicon and metals, r²SCAN+rVV10's energy from the gas was off by 0.38 eV on average (70% of their mean size), and too low in 16. Against seven measured activation energies of eliminations from silanes, halodisilanes and germanes in the gas, r²SCAN+rVV10 with zero-point terms was off by 0.18 eV on average (8%), and missed our mark on the changes between like reactions (0.28 eV off, or about 100% of their mean size). On those molecules ωB97M-V (7%) and CCSD(T) (5%) met our marks. The highest step of one atom's removal didn't predict the measured activation energies of eight whole etches of Si and SiO₂, and missed our mark. Three of those, all by halogens or their atoms, had a stage for which no path to a stable product was found, and the other five were off by 0.8 eV on average (about 80%). These checks, and any counts of repeated searches, are from calculations in our DFT code, another code. The quickest 26 of 28 steps that were searched afresh in both codes had the same sort of outcome, though in one a search found only a part of the path. Their r²SCAN+rVV10 barriers and other energies differed by a mean 0.018 eV (under 2%), and by at most 0.05 eV but for two reaction energies (0.13 and 0.28 eV), whose searches probably found different products. The other 2 weren't compared.", "In a random 44 steps with a whole barrier, a harder search from another seed moved that by a mean 0.04 eV (3%), and lowered no highest saddle by over 0.05 eV, but in two it found only a barrier 0.3 or 0.5 eV (5 or 48%) higher. Of eight with a partial or stray path, it lowered one by 1.05 eV (75% of those barriers' mean). Of 11 with no barrier, it gave a saddle in one. ", "Energies are electronic ones, extrapolated to no smearing, with no zero-point, thermal or entropy terms and no spin–orbit coupling. They hold for this slab and coverage, and the slab's size wasn't varied for this case.", "A lower adsorbed form may still lie nearby. "], "doubts": ["Some of these results are doubtful; see the notes after them."], "reacting_bonds": {"mechanism_searched": "The reacting Zr atom gains Cl, and the O atom from which it parts gains H.", "site_and_mechanism": "directly", "bonds_to_form": ["Zr81–Cl113", "O105–H114"], "bonds_to_break": ["Cl113–H114", "Zr81–O105"]}, "outcome": "One saddle was found on the path. The step's largest rise is from the path's start to the products apart.", "values": [{"quantity": "barrier, for a later part of the step", "definition": "The energy of the saddle less that of the path's start.", "eV": {"r²SCAN+rVV10": 0.36, "CCSD(T) on a cluster": 0.36, "HSE06-D3(BJ)": 0.29, "rev-vdW-DF2": 0.28, "RPBE": 0.17, "ωB97M-V on a cluster": 0.37}, "agreement": "The slab's 3 methods with dispersion span 0.08 eV, or 22% of r²SCAN+rVV10's value.", "zero_point_term_to_add_eV": {"r²SCAN+rVV10": -0.03}}, {"quantity": "saddle's energy from the gas, for a later part of the step", "definition": "The energy of the saddle less that of the reactants apart. It's negative where the saddle lies below the gas's level.", "eV": {"r²SCAN+rVV10": -0.92, "CCSD(T) on a cluster": -0.9, "HSE06-D3(BJ)": -0.96, "rev-vdW-DF2": -0.81, "RPBE": -0.61, "ωB97M-V on a cluster": -0.91}, "agreement": "The slab's 3 methods with dispersion agree on the sign, and span 0.15 eV, or 16% of r²SCAN+rVV10's value. RPBE, without dispersion, has the same sign as r²SCAN+rVV10.", "zero_point_term_to_add_eV": {"r²SCAN+rVV10": 0.15}}, {"quantity": "reverse barrier, for a part of the step", "definition": "The energy of the saddle less that of the path's end.", "eV": {"r²SCAN+rVV10": 0.09, "CCSD(T) on a cluster": 0.09, "HSE06-D3(BJ)": 0.09, "rev-vdW-DF2": 0.11, "RPBE": 0.14, "ωB97M-V on a cluster": 0.08}, "agreement": "The slab's 3 methods with dispersion span 0.02 eV.", "zero_point_term_to_add_eV": {"r²SCAN+rVV10": -0.03}}, {"quantity": "largest rise", "definition": "Each method's own largest rise from one state to a later one, between the reactants and the products, among the states that it calculated. In r²SCAN+rVV10 it's from the path's start to the products apart.", "eV": {"r²SCAN+rVV10": 0.89, "CCSD(T) on a cluster": 0.84, "HSE06-D3(BJ)": 0.78, "rev-vdW-DF2": 0.74, "RPBE": 0.33, "ωB97M-V on a cluster": 0.87}, "agreement": "The slab's 3 methods with dispersion span 0.15 eV, or 17% of r²SCAN+rVV10's value.", "zero_point_term_to_add_eV": {"r²SCAN+rVV10": -0.11}}, {"quantity": "adsorption energy", "definition": "The energy of the adsorbed complex less that of the reactants apart. It's negative where the gas binds, before it reacts. Only places near the reacting sites were searched.", "eV": {"r²SCAN+rVV10": -0.52, "CCSD(T) on a cluster": -0.53, "HSE06-D3(BJ)": -0.54, "rev-vdW-DF2": -0.49, "RPBE": -0.21, "ωB97M-V on a cluster": -0.53}, "agreement": "The slab's 3 methods with dispersion agree on the sign, and span 0.05 eV, or 10% of r²SCAN+rVV10's value. RPBE, without dispersion, has the same sign as r²SCAN+rVV10.", "zero_point_term_to_add_eV": {"r²SCAN+rVV10": 0.04}}, {"quantity": "reaction energy", "definition": "The energy of the products apart less that of the reactants apart. It's negative where the step releases energy. The surface after was relaxed from this path's end, and may not be in its lowest form.", "eV": {"r²SCAN+rVV10": -0.39, "CCSD(T) on a cluster": -0.42, "HSE06-D3(BJ)": -0.47, "rev-vdW-DF2": -0.35, "RPBE": -0.45, "ωB97M-V on a cluster": -0.41}, "agreement": "The slab's 3 methods with dispersion agree on the sign, and span 0.12 eV, or 31% of r²SCAN+rVV10's value. RPBE, without dispersion, has the same sign as r²SCAN+rVV10.", "zero_point_term_to_add_eV": {"r²SCAN+rVV10": 0.07}}, {"quantity": "reaction energy before anything leaves", "definition": "The energy of the path's end less that of the reactants apart.", "eV": {"r²SCAN+rVV10": -1.01, "CCSD(T) on a cluster": -0.99, "HSE06-D3(BJ)": -1.06, "rev-vdW-DF2": -0.92, "RPBE": -0.75, "ωB97M-V on a cluster": -0.99}, "agreement": "The slab's 3 methods with dispersion agree on the sign, and span 0.14 eV, or 14% of r²SCAN+rVV10's value. RPBE, without dispersion, has the same sign as r²SCAN+rVV10.", "zero_point_term_to_add_eV": {"r²SCAN+rVV10": 0.18}}, {"quantity": "desorption energy of what leaves", "definition": "The energy of the products apart less that of the path's end. It includes the surface's relaxation afterwards, and no barrier to it was searched for.", "eV": {"r²SCAN+rVV10": 0.62, "CCSD(T) on a cluster": 0.57, "HSE06-D3(BJ)": 0.59, "rev-vdW-DF2": 0.57, "RPBE": 0.3, "ωB97M-V on a cluster": 0.58}, "agreement": "The slab's 3 methods with dispersion agree on the sign, and span 0.05 eV, or 8% of r²SCAN+rVV10's value. RPBE, without dispersion, has the same sign as r²SCAN+rVV10.", "zero_point_term_to_add_eV": {"r²SCAN+rVV10": -0.11}}], "notes": ["A separate search over sites and conformers found no product of this equation alone that lies more than 0.05 eV below this path's.", "No rate is given, since the barrier or the vibrations that were calculated don't support one."], "states": {"about": "All of these are r²SCAN+rVV10's, unless a key names another method. An atom's number is its place in the cell, and a bonded neighbour is any atom within about 1.3 times the sum of the covalent radii, which at a saddle can be a mere contact. Energies count from the surface before the step, with any arriving gas far away. An imaginary wavenumber is from DFT's curvature along a direction that the optimiser's model gave, so its size is roughly a lower limit. Stiff vibrations are the harmonic ones above 1300 cm⁻¹, of the atoms around the reacting bonds alone. A slab's gap and edges are those of the whole thin slab at its k-points, surface states and underside included, so they aren't the material's own. Where a molecule has no bound empty level, its LUMO is a state of its box. The dipole is the whole cell's, and is positive where its positive end is on top. Bader's charges are from VASP's smooth valence density, in basins that critic2 found, and in tests lay up to 0.23 e from those of our DFT code (about 6% of Si's, and 10% of H's). ", "in_order": [{"state": "the surface before the step", "is": "a minimum", "lengths_Å": {"Zr81–O105": 1.97}, "stiff_vibrations_per_cm": [3749], "bonded_neighbours_Å": {"Zr81": "O57 1.94, O78 1.95, O85 1.97, O105 1.97", "O105": "H109 0.97, Zr81 1.97"}, "bader_charges_e": {"Zr81": 2.63, "O105": -1.32}, "gap_eV": {"r²SCAN+rVV10": 6.32, "HSE06-D3(BJ)": 7.52}, "band_edges_from_the_vacuum_eV": {"r²SCAN+rVV10": {"highest_filled": -8.2, "lowest_empty": -1.87}, "HSE06-D3(BJ)": {"highest_filled": -9.06, "lowest_empty": -1.54}}, "dipole_e_Å": 0.0}, {"state": "the arriving gas", "is": "a molecule of HCl", "lengths_Å": {"Cl113–H114": 1.28}, "stiff_vibrations_per_cm": [2979], "bonded_neighbours_Å": {"Cl113": "H114 1.28", "H114": "Cl113 1.28"}, "bader_charges_e": {"Cl113": -0.3, "H114": 0.3}, "homo_lumo_gap_eV": {"r²SCAN+rVV10": 7.79, "HSE06-D3(BJ)": 8.3}}, {"state": "the adsorbed complex", "is": "a minimum off the path, the lowest that was found with the gas whole, which may lie at another site", "energy_eV": -0.52, "lengths_Å": {"Cl113–H114": 1.33, "H114–O97": 1.65, "Cl113–H109": 2.41}, "stiff_vibrations_per_cm": [2234, 3759], "bonded_neighbours_Å": {"O97": "H101 0.97, Si73 1.65", "H109": "O105 0.96", "Cl113": "H114 1.33", "H114": "Cl113 1.33"}, "bader_charges_e": {"O97": -1.5, "H109": 0.68, "Cl113": -0.44, "H114": 0.42, "sum over the atoms from the gas": -0.02}, "gap_eV": {"r²SCAN+rVV10": 6.51, "HSE06-D3(BJ)": 7.63}, "dipole_e_Å": -0.05}, {"state": "the path's start", "is": "a minimum", "energy_eV": -1.28, "lengths_Å": {"Zr81–Cl113": 2.46, "O105–H114": 0.98, "Cl113–H114": 3.87, "Zr81–O105": 2.37}, "stiff_vibrations_per_cm": [1574, 3539, 3768], "bonded_neighbours_Å": {"Zr81": "O85 1.93, O78 1.94, O57 1.98, O105 2.37, Cl113 2.46", "O105": "H109 0.97, H114 0.98, Zr81 2.37", "Cl113": "Zr81 2.46", "H114": "O105 0.98"}, "bader_charges_e": {"Zr81": 2.63, "O105": -1.35, "Cl113": -0.71, "H114": 0.68, "sum over the atoms from the gas": -0.03}, "gap_eV": {"r²SCAN+rVV10": 5.9, "HSE06-D3(BJ)": 6.95}, "dipole_e_Å": 0.15}, {"state": "the saddle", "is": "a saddle", "energy_eV": -0.92, "lengths_Å": {"Zr81–Cl113": 2.4, "O105–H114": 0.97, "Cl113–H114": 4.01, "Zr81–O105": 3.97}, "angles_deg": {"H114–Cl113–Zr81": 86, "O105–Zr81–Cl113": 54, "Cl113–H114–O105": 29, "Zr81–O105–H114": 120}, "stiff_vibrations_per_cm": [1574, 3595, 3849], "bonded_neighbours_Å": {"Zr81": "O85 1.93, O78 1.93, O57 1.94, Cl113 2.40", "O105": "H109 0.96, H114 0.97", "Cl113": "Zr81 2.40", "H114": "O105 0.97"}, "bader_charges_e": {"Zr81": 2.59, "O105": -1.34, "Cl113": -0.68, "H114": 0.68}, "gap_eV": {"r²SCAN+rVV10": 5.79, "HSE06-D3(BJ)": 7.06}, "dipole_e_Å": 0.08}, {"state": "the path's end", "is": "a minimum", "energy_eV": -1.01, "lengths_Å": {"Zr81–Cl113": 2.4, "O105–H114": 0.97, "Cl113–H114": 3.85, "Zr81–O105": 4.71}, "stiff_vibrations_per_cm": [1644, 3557, 3769], "bonded_neighbours_Å": {"Zr81": "O85 1.93, O57 1.93, O78 1.94, Cl113 2.40", "O105": "H109 0.97, H114 0.97", "Cl113": "Zr81 2.40", "H114": "O105 0.97"}, "bader_charges_e": {"Zr81": 2.58, "O105": -1.3, "Cl113": -0.68, "H114": 0.67}, "gap_eV": {"r²SCAN+rVV10": 5.69, "HSE06-D3(BJ)": 6.96}, "dipole_e_Å": -0.1}, {"state": "the surface after the step", "is": "a minimum", "lengths_Å": {"Zr81–Cl113": 2.38}, "bonded_neighbours_Å": {"Zr81": "O85 1.93, O78 1.94, O57 1.94, Cl113 2.38", "Cl113": "Zr81 2.38"}, "bader_charges_e": {"Zr81": 2.58, "Cl113": -0.66}, "gap_eV": {"r²SCAN+rVV10": 6.1, "HSE06-D3(BJ)": 7.22}, "band_edges_from_the_vacuum_eV": {"r²SCAN+rVV10": {"highest_filled": -8.27, "lowest_empty": -2.16}, "HSE06-D3(BJ)": {"highest_filled": -9.04, "lowest_empty": -1.82}}, "dipole_e_Å": -0.12}, {"state": "the leaving gas", "is": "a molecule of H₂O", "lengths_Å": {"O105–H114": 0.96}, "stiff_vibrations_per_cm": [1636, 3787, 3890], "bonded_neighbours_Å": {"O105": "H114 0.96, H109 0.96", "H114": "O105 0.96"}, "bader_charges_e": {"O105": -1.25, "H114": 0.63}, "homo_lumo_gap_eV": {"r²SCAN+rVV10": 7.19, "HSE06-D3(BJ)": 7.96}}]}, "structures": {"about": "Positions in Å of the reacting groups and the atoms that hold them, with the vacuum along +z. The minima and saddles are r²SCAN+rVV10's. The slab is periodic in its plane, so two bonded atoms may be printed a cell apart.", "the path's start": "O57 5.18 10.83 11.90; O78 3.59 13.16 12.44; Zr81 5.06 12.22 13.30; O85 6.56 13.38 12.95; O105 6.11 10.55 14.61; H109 5.99 10.68 15.56; Cl113 4.11 12.44 15.56; H114 6.90 10.00 14.45", "the saddle": "O57 5.20 10.85 11.83; O78 3.48 13.21 12.46; Zr81 4.99 12.24 13.17; O85 6.49 13.42 12.93; O105 6.46 9.25 15.33; H109 6.35 9.87 16.05; Cl113 4.50 11.77 15.47; H114 7.39 9.00 15.24", "the path's end": "O57 5.18 10.86 11.75; O78 3.44 13.19 12.49; Zr81 4.99 12.22 13.12; O85 6.47 13.43 12.92; O105 6.42 8.57 15.75; H109 6.19 9.48 15.96; Cl113 4.74 11.48 15.39; H114 7.31 8.61 15.34"}, "notes_on_the_results": {"doubts": ["At the path's start Cl113–H114 parted already. No saddle was located for that, and one may lie higher.", "At the saddle none of the step's own bonds is clearly forming or breaking: each is either well beyond a bond's length or little changed by the unstable mode, in which O105 moves most. So it's either a very loose saddle or that of another motion on the way, such as a group's turning. Values that rest on it are this path's, and a better path may lie lower."]}, "run_times": ["search for the step's paths with the learned potential PET-MAD and D3(BJ) (114 atoms): 1,487 s on 16 vCPUs (AMD EPYC).", "starts for a second search with the learned potential PET-MAD and D3(BJ) (114 atoms): 317 s on 8 vCPUs (AMD EPYC).", "searches for saddles and their ends with a learned potential, and not DFT (114 atoms): 46 s on one shared H100.", "single points on a second search's paths with the learned potential PET-MAD and D3(BJ) (114 atoms): 215 s on 4 vCPUs (AMD EPYC).", "search for the lowest product with the learned potential PET-MAD and D3(BJ) (114 atoms): 436 s on 16 vCPUs (AMD EPYC).", "first guesses at the step's saddles with the learned potential PET-MAD and D3(BJ) (114 atoms): 359 s on 16 vCPUs (AMD EPYC).", "relaxations with a learned potential, and not DFT (111 atoms): 21 s on one shared H100.", "checks of the proposed structures with the learned potential PET-MAD and D3(BJ) (114 atoms): 46 s on 8 vCPUs (AMD EPYC).", "search for adsorbed complexes with the learned potential PET-MAD and D3(BJ) (114 atoms): 1,009 s on 16 vCPUs (AMD EPYC).", "single points of a molecule or a capped cluster in HSE06-D3(BJ), ωB97M-V, r²SCAN+rVV10, in a triple-zeta basis, in PySCF, 8 runs (2 to 11 atoms): 6 to 85 s each on 8 vCPUs (AMD EPYC).", "CCSD(T) of a molecule or a capped cluster in a triple-zeta basis, with MP2 in a quadruple-zeta one, in PySCF, 4 runs (2 to 9 atoms): 8 to 110 s each on 8 vCPUs (AMD EPYC).", "CCSD(T) of a molecule or a capped cluster in a triple-zeta basis, with MP2 in a quadruple-zeta one, in PySCF, 4 runs (11 atoms): 207 to 248 s each on 16 vCPUs (AMD EPYC, Intel Xeon)."]}